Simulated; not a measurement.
{"series": "infrared bands: on bare GaN(10-10): HfL₄ dissociates at its bond to L", "what_changes": "the ligand L", "about": "These values are gathered from the members' own records, and the series may have further members that aren't given here. A pair of members is compared in the methods that have both. The methods disagree on it if two put it in opposite orders, each by more than any stated margin, and it's otherwise too close to tell if one is within that margin. Signs are counted likewise. A percentage is null where the mean size is within the margin. Agreement between methods doesn't show that they're right.", "quantities": [{"quantity": "the harmonic wavenumber of the highest heavy-atom stretch of N on three A and M, after the step, in cm⁻¹", "methods_and_checks": ["Plane-wave PAW DFT on slabs in VASP 6.6.1, with each method's force constants at its own minimum, for the atoms around the named group alone. In the quantity's name, M stands for an added group's central atom, A for one of the face's own atoms other than C, N, O or a chalcogen, and Hal for a halogen. A mean is over r²SCAN+rVV10's modes of that motion, by our code's assignment, whatever their phase or intensity, so neither it nor a highest mode need be where a member's band peaks. The other methods' modes are matched to those. Anharmonicity, which these values lack, lowers a stretch of H by about 4%, or more if it's hydrogen-bonded. Against 31 measured bands of groups on semiconductors, r²SCAN+rVV10's wavenumbers (with anharmonicity for stretches of H, and otherwise harmonic) are a median 0.6% off, or 12 cm⁻¹, with 12 too high. 30 are within 6%, and the worst is 7% off. Of 23 differences of 20 cm⁻¹ or more between like bands, 23 have the right sign, and their median error is 30%. That passed our marks, which were a median of 2.5%, nine in ten within 6%, four signs in five, and differences to 50%."], "members": [{"member": "Cl", "note": "Here it's the highest heavy-atom stretch of N on three Ga and Hf.", "r²SCAN+rVV10": 711.0, "rev-vdW-DF2": 689.0, "PBEsol": 689.0}, {"member": "NMe₂", "note": "Here it's the highest heavy-atom stretch of N on three Ga and Hf.", "r²SCAN+rVV10": 742.0, "rev-vdW-DF2": 721.0, "PBEsol": 722.0}], "agreement": {"margin": 10.0, "all methods": {"on_each_member's_sign": {"agree": 2, "disagree": 0}, "on_each_pair's_order": {"agree": 1, "disagree": 0}}, "rev-vdW-DF2 against r²SCAN+rVV10": {"on_each_member's_sign": {"agree": 2, "disagree": 0}, "on_each_pair's_order": {"agree": 1, "disagree": 0}, "mean_difference": -21.5, "mean_absolute_difference_as_percent_of_the_mean_size": 3.0, "mean_absolute_difference_in_changes_between_members_as_percent_of_their_mean_size": 3.2}, "PBEsol against r²SCAN+rVV10": {"on_each_member's_sign": {"agree": 2, "disagree": 0}, "on_each_pair's_order": {"agree": 1, "disagree": 0}, "mean_difference": -21.0, "mean_absolute_difference_as_percent_of_the_mean_size": 2.9, "mean_absolute_difference_in_changes_between_members_as_percent_of_their_mean_size": 6.5}}}]}